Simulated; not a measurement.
{"material": "amorphous B₅₀Si₅₀ oxynitride with 10% N", "nominal_atomic_percent": {"B": 18.75, "N": 6.25, "O": 56.25, "Si": 18.75}, "how_its_cells_were_made": "The learned potential PET-MAD-S 1.6 cooled 6 melts of about 96 atoms (starting temperature 3900 to 4500 K) at 110 to 120 K/ps, with its pressure corrected to DFT's, to 45% of their starting temperature, and then to 300 K in a few ps. VASP, in r²SCAN+rVV10 without spin, then relaxed each glass's atoms and volume at 0 K. Springs kept the hot anions from pairing. So fast a quench leaves more disorder than a real glass has, and the composition may really crystallise or unmix.", "caution": "Some of these results are doubtful; see the notes after them.", "cells": 6, "density": {"method": "The volume that VASP's r²SCAN+rVV10 gave after the learned potential's quench.", "known_error": "It was 4% from the measured density (root mean square) in 45 oxide glasses and dense films.", "caution": "Some of these results are doubtful; see the notes after them.", "g_per_cm3": 2.14, "notes_on_the_results": {"caution": ["In cell 5, 11% of the volume lies over 2.2 Å from any atom, where another cell of this glass has 2%. Such holes can put the density, the conductivity and the dielectric constants far under a dense film's."]}}, "thermal_conductivity": {"method": "Calculated by the harmonic theory of Allen and Feldman, in r²SCAN+rVV10 without spin, by our plane-wave PAW DFT code. That relaxed each cell's atoms again at its volume, to 0.003 eV/Å, and found its force constants by perturbation theory, at 500 eV and Γ. They were interpolated to 4×4×4 wavevectors, with the long-ranged forces of the Born charges. A mode's diffusivity sums its couplings to the others by the heat flux, and we gave that sum's delta function a Gaussian's standard deviation of 1.8 to 1.9 meV, which is four spacings of the lower half of the modes. The modes have Bose–Einstein statistics, and the structure is frozen at every temperature. Anharmonicity, the long free paths of sound waves, any electrons' heat and a film's interfaces are left out.", "known_error": "It usually reads low, and it failed its check on films. For about 55 bulk oxide glasses at room temperature, it gave a median 0.8 of the measured value, and 0.65 to 1.1 for eight in ten. About a quarter of those were measured as diffusivities, which we multiplied by our own heat capacities. For 19 oxide and nitride films the median was 0.8 too, but that range was 0.5 to 1.6, and it predicted the changes between one laboratory's films no better than assuming none. In–Zn and In–Ga–Zn oxides read 0.45 to 0.75, and no oxide of Hf or Zr could be checked. Other temperatures are nearly unchecked, and the cold values can be much lower still, as Si₃N₄'s was at 100 K.", "numerical_tests": "In tests on three to fourteen oxide cells each, other k-points, a higher cutoff or HSE06 moved the value at 300 K by under 2%. Twice the atoms moved Al₂O₃'s by 2%, and SiO₂'s by −1 ± 8%. VASP's force constants, with our own sum, agreed within 3% in two cells.", "cautions": ["Some of these results are doubtful; see the notes after them."], "at_300_k_w_per_m_k": 0.739, "its_standard_error_over_the_cells": 0.01, "by_cell_at_300_k_w_per_m_k": {"1": 0.689, "2": 0.737, "3": 0.795, "4": 0.748, "5": 0.751, "6": 0.715}, "thermal_diffusivity_at_300_k_mm2_per_s": 0.438, "by_temperature_w_per_m_k": {"100 K": 0.358, "150 K": 0.495, "200 K": 0.598, "250 K": 0.677, "300 K": 0.739, "400 K": 0.831, "500 K": 0.893, "600 K": 0.937}, "notes_on_the_results": {"cautions": ["In cell 5, some interpolated modes away from Γ are imaginary, and are left out."]}}, "minimum_thermal_conductivity": {"method": "Cahill and Pohl's formula, for comparison, with the speeds of sound from Voigt's averages of VASP's r²SCAN+rVV10 elastic constants. For those a learned potential proposed how the ions follow a strain.", "known_error": "For about 75 oxides and nitrides, the value at 300 K was a median 1.0 times the measured one, and 0.7 to 1.6 for eight in ten. Such cells' Young's moduli average about a fifth under the measured ones, so the speeds are probably a tenth low.", "longitudinal_and_transverse_speeds_km_per_s": [4.98, 2.93], "at_300_k_w_per_m_k": 0.97, "at_high_temperature_w_per_m_k": 1.1}, "thermodynamics": {"method": "Our harmonic sums over the same r²SCAN+rVV10 modes of our DFT code, at constant volume.", "known_error": "They weren't checked against measurements. They leave out anharmonicity, expansion, the glass transition and the configurational entropy.", "heat_capacity_j_per_g_k": {"100 K": 0.286, "150 K": 0.438, "200 K": 0.572, "250 K": 0.69, "300 K": 0.792, "400 K": 0.956, "500 K": 1.07, "600 K": 1.16}, "vibrational_entropy_at_300_k_j_per_k_and_mole_of_atoms": 13.3, "zero_point_energy_mev_per_atom": 118.0}, "vibrations": {"method": "Our sums over the same harmonic r²SCAN+rVV10 modes and Allen–Feldman diffusivities of our DFT code, with the cells pooled. A participation ratio is 1 where all atoms share a mode's energy equally.", "known_error": "They weren't checked against measurements. In four cells of various glasses, VASP's wavenumbers agreed within about 5 cm⁻¹ (root mean square). So small a cell describes the lowest band poorly, and overstates a localised mode's participation ratio.", "columns": ["per cent of the modes", "their mean diffusivity in mm²/s", "per cent of the conductivity at 300 K", "their mean participation ratio at Γ", "per cent of the infrared intensity at Γ, by the Born charges of every cell"], "by_wavenumber_per_cm": {"0 to 100": [6.8, 0.715, 20.3, 0.41, 0.0], "100 to 200": [10.3, 0.581, 24.0, 0.42, 0.1], "200 to 300": [9.7, 0.503, 18.1, 0.42, 0.4], "300 to 400": [10.2, 0.422, 14.3, 0.43, 2.0], "400 to 500": [9.5, 0.325, 8.9, 0.42, 4.7], "500 to 600": [6.5, 0.241, 3.8, 0.37, 3.0], "600 to 700": [7.7, 0.258, 3.9, 0.25, 3.3], "700 to 800": [6.3, 0.295, 3.0, 0.29, 3.4], "800 to 900": [4.9, 0.198, 1.2, 0.25, 4.4], "900 to 1000": [5.4, 0.135, 0.7, 0.19, 8.9], "1000 to 1100": [5.0, 0.143, 0.5, 0.14, 14.5], "1100 to 1200": [5.8, 0.169, 0.5, 0.17, 14.2], "1200 to 1300": [2.9, 0.169, 0.2, 0.11, 13.4], "1300 to 1400": [4.7, 0.297, 0.4, 0.15, 15.6], "1400 to 1500": [3.3, 0.319, 0.2, 0.14, 8.2], "1500 to 1600": [0.6, 0.144, 0.0, 0.05, 1.4], "1800 to 1900": [0.1, 0.008, 0.0, 0.02, 0.2], "1900 to 2000": [0.2, 0.039, 0.0, 0.02, 1.0], "2000 to 2100": [0.3, 0.026, 0.0, 0.02, 1.3]}}, "dielectric_response": {"method": "Perturbation theory in r²SCAN+rVV10 by our DFT code, on a shifted 2×2×2 mesh, with the ions' part from the harmonic modes at Γ. One soft mode can dominate that part in a cell, so these are medians over every cell.", "known_error": "These weren't themselves checked against measurements. In 356 oxide cells both constants were a median 2% above those of a method in VASP, whose static constant erred by about 25% against measured oxides. That one was 1.6 to 1.8 times too high for five of nine films with much La or Zr, and only 0.4 to 0.6 of the four highest measured constants, those of Nb₂O₅, SrTa₂O₆, LaLuO₃ and a bismuth borate.", "electronic_dielectric_constant": 2.31, "static_dielectric_constant": 3.96, "mean_born_charges_e": {"B": 2.17, "N": -1.83, "O": -1.6, "Si": 3.24}}, "notes_on_the_results": {"caution": ["In these cells, as last relaxed in r²SCAN+rVV10 by our DFT code, boron has only two neighbours within 2 Å at 9 of 108 sites. The learned potential's fast quench often leaves such atoms, which a real glass needn't have. In r²SCAN+rVV10, cells with them typically have a harmonic mode at 1,800 to 2,100 cm⁻¹, which cells without them lack."]}, "run_times": ["r²SCAN+rVV10 relaxation, perturbation theory with a field and Allen–Feldman sums in our DFT code, 6 runs (96 atoms): 300 to 504 s each on 16 vCPUs (AMD EPYC)."]}